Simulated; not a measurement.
{"material": "Pb(111) on LaAlO₃(10−10) (rhombohedral perovskite structure)", "family": "metal films on oxides and halides", "design": {"metal": "Pb(111)", "substrate": "LaAlO3(10-10)"}, "interface": "Pb(111) on LaAlO₃(10−10) (rhombohedral perovskite structure)", "metal_structure": "fcc", "model": "A clean film on a clean face, at 0 K. It is strained to a common cell with at least six of its atoms to a layer, and never to a smaller one or a multiple of that, even where the two lattices match, so it usually meets the face at many different sites. The work of adhesion is the work to part them, or twice the metal's surface energy if that is less. The contact angle follows from it by the Young–Dupré equation.", "method": "r²SCAN+rVV10 with PAW at 450 eV, in the DFT code. The learned potential PET-MAD searched for the face's reconstruction and the film's placing, and DFT relaxed the lowest that it found, with the ceramic's lower half held and the film's outer layers rigid. There is no dipole correction. Each material's crystal and surface energy, and an insulator's band edges, were calculated once beforehand, and aren't among this design's timed runs.", "check_against_measurements": {"summary": "The work of adhesion was compared with published wetting, mostly read at second hand (Harding 1970, Ogino 1973, Li 1992, Gladkikh 2015, and others). Nearly all is of liquid drops, whose works were divided by 0.78, the median ratio of the liquids' measured tensions to the calculated surface energies. On 46 pairs, changes were 0.73 J/m² off, against 0.84 for predicting none, but changes of substrate alone were no better than predicting none, and Fe, Co and Ni on silica came out about 1 J/m² too low. So the least change is supported only for a change of metal. A single contact angle, fitted to all pairs, does better, at 0.60. Pairs that reacted in the laboratory were left out, though some are allowed here, such as Ti on MgO. The angle was not scored, and the height and the barrier are unchecked. Three pairs that were found later, on Y₂O₃ and BaTiO₃, were missed by 0.4 to 0.6 J/m², and leave those figures nearly as they are. Only 16 of the listed crystals were compared, so the rest are unchecked, as are films of Sb, Bi and compounds.", "properties": {"work of adhesion": {"bar": "missed, with an error in a change of 0.73 J/m² where at most 0.45 was allowed, and 73% of signs right where 80% were needed", "least_change_taken_as_resolved": "0.8 J/m²"}}, "failed": {"a work of adhesion's change between two substrates": "an error in a change of 0.68 J/m², against a bar of 0.45 and 0.60 for predicting no change"}}, "known_limit": "The work to part is the strained film's, while the metal's surface energy is the unstrained one. The contact angle, the cap on the work of adhesion and any interface energy therefore mix the two, and may be biased where the strain changes the film's area by over 5%, as it does in this cell. The size of that bias wasn't calculated.", "warnings": ["To fit the cell, the film is strained by over 7% in one direction, far more than a thick film would hold. The work to part is that strained film's, while the metal's surface energy, which sets the contact angle and caps the work of adhesion, is the unstrained one."], "work_of_adhesion_J_per_m2": 0.52, "work_to_part_J_per_m2": 0.52, "work_to_part_before_sides_relax_J_per_m2": 0.59, "work_to_part_by_PET_MAD_J_per_m2": 0.36, "given_back_as_sides_relax_J_per_m2": {"film": 0.02, "ceramic": 0.04}, "contact_angle_degrees": 83, "metal_surface_energy_J_per_m2": 0.47, "ceramic_surface_energy_mean_of_both_faces_J_per_m2": 1.86, "first_layer_above_highest_ceramic_atom_angstrom": 2.27, "first_layer_to_nearest_ceramic_atom": {"Pb–O": {"least_angstrom": 2.42, "mean_angstrom": 3.36, "film_atoms": 12, "film_atoms_near_the_least": 4, "near_means_within_angstrom": 0.35}, "Pb–La": {"least_angstrom": 3.62, "mean_angstrom": 4.12, "film_atoms": 12, "film_atoms_near_the_least": 4, "near_means_within_angstrom": 0.35}, "Pb–Al": {"least_angstrom": 3.65, "mean_angstrom": 4.19, "film_atoms": 12, "film_atoms_near_the_least": 4, "near_means_within_angstrom": 0.35}}, "in_the_top_angstrom_of_a_cell_of_the_bare_face": "2 O and 2 La", "area_angstrom2": 140.0, "film_principal_strains": [0.0777, 0.0188], "angle_as_laid_between_film_shortest_in_plane_bond_and_face_shortest_repeat_degrees": 0.0, "k_mesh": [3, 2, 1], "electron_barrier_with_HSE06_edges_eV": 1.48, "ceramic_HSE06_gap_on_its_mesh_eV": 5.29, "barrier_range_over_the_middle_atoms_eV": 0.23, "barrier_definition": "The bulk's HSE06 conduction edge, lined up on the electrostatic potential at the slab's middle atoms, less the slab's r²SCAN+rVV10 Fermi level. The range is the span of those atoms' line-ups. That span is between single sites of a thin, relaxed slab, and isn't the mean's error. In 173 test designs the innermost atoms alone moved the mean by at most about 0.25 eV.", "bulk_HSE06_and_r2SCAN_edges_seconds_on_16_CPUs": 36, "crystals": ["LaAlO₃ is indexed in R-3c, with a = 5.353 Å, c = 13.077 Å, as DFT relaxed it. It started from the Crystallography Open Database's entry 1521190, which PET-MAD relaxed first."], "structure_relaxed_by_PET_MAD": {"cell_angstrom": [[-4.056, 9.908, 0.0], [-12.102, -4.954, 0.0], [0.0, 0.0, 31.424]], "elements": ["O", "O", "O", "O", "O", "O", "La", "La", "La", "La", "Al", "Al", "Al", "Al", "O", "O", "O", "O", "O", "O", "O", "O", "O", "O", "O", "O", "La", "La", "La", "La", "Al", "Al", "Al", "Al", "O", "O", "O", "O", "O", "O", "O", "O", "O", "O", "O", "O", "La", "La", "La", "La", "Al", "Al", "Al", "Al", "O", "O", "O", "O", "O", "O", "O", "O", "O", "O", "O", "O", "La", "La", "La", "La", "Al", "Al", "Al", "Al", "O", "O", "O", "O", "O", "O", "O", "O", "O", "O", "O", "O", "La", "La", "La", "La", "Al", "Al", "Al", "Al", "O", "O", "O", "O", "O", "O", "O", "O", "O", "O", "O", "O", "La", "La", "La", "La", "Al", "Al", "Al", "Al", "O", "O", "O", "O", "O", "O", "Pb", "Pb", "Pb", "Pb", "Pb", "Pb", "Pb", "Pb", "Pb", "Pb", "Pb", "Pb", "Pb", "Pb", "Pb", "Pb", "Pb", "Pb", "Pb", "Pb", "Pb", "Pb", "Pb", "Pb", "Pb", "Pb", "Pb", "Pb", "Pb", "Pb", "Pb", "Pb", "Pb", "Pb", "Pb", "Pb", "Pb", "Pb", "Pb", "Pb", "Pb", "Pb", "Pb", "Pb", "Pb", "Pb", "Pb", "Pb"], "positions_angstrom": [[-9.143, -3.412, 5.501], [-11.171, 1.542, 5.501], [-4.887, 3.45, 5.5], [-6.915, 8.405, 5.5], [-2.165, 1.704, 6.619], [-4.193, 6.659, 6.619], [-11.232, 6.929, 6.414], [-9.204, 1.975, 6.414], [-1.154, -0.43, 6.414], [-3.182, 4.524, 6.414], [-4.099, -1.662, 6.667], [-6.127, 3.293, 6.667], [-14.195, 5.744, 6.666], [-12.167, 0.79, 6.666], [-8.427, -0.256, 6.62], [-10.455, 4.698, 6.62], [-12.676, -0.862, 6.94], [-14.704, 4.093, 6.94], [-5.618, -0.837, 6.94], [-7.646, 4.117, 6.94], [-6.52, 1.701, 7.312], [-8.548, 6.655, 7.312], [-11.534, -3.302, 7.31], [-13.562, 1.652, 7.31], [-11.018, 1.032, 8.05], [-13.046, 5.987, 8.05], [-4.028, 1.285, 8.011], [-6.056, 6.24, 8.011], [-10.05, -1.262, 8.011], [-12.078, 3.692, 8.011], [-1.026, 2.49, 7.869], [-3.054, 7.444, 7.869], [-7.066, -0.016, 7.87], [-9.094, 4.938, 7.87], [-3.108, -1.03, 8.05], [-5.136, 3.924, 8.05], [-7.554, -1.738, 8.636], [-9.582, 3.216, 8.636], [-2.582, 3.373, 8.636], [-4.61, 8.328, 8.636], [-1.46, 0.888, 8.992], [-3.488, 5.842, 8.992], [-8.498, 0.82, 8.993], [-10.526, 5.774, 8.993], [-5.961, 0.223, 9.473], [-7.989, 5.178, 9.473], [-11.146, -4.558, 9.594], [-13.174, 0.396, 9.594], [-9.148, 7.82, 9.595], [-7.12, 2.866, 9.595], [-12.11, 6.608, 9.596], [-10.082, 1.654, 9.596], [-2.006, -0.817, 9.596], [-4.034, 4.137, 9.596], [-12.173, -1.861, 9.473], [-14.201, 3.093, 9.473], [-4.518, 2.408, 10.194], [-6.546, 7.362, 10.194], [-9.612, -2.408, 10.194], [-11.64, 2.546, 10.194], [-10.579, 0.063, 10.487], [-12.611, 5.016, 10.481], [-3.479, -0.036, 10.482], [-5.503, 4.922, 10.488], [-2.968, 4.349, 11.177], [-4.999, 9.305, 11.178], [-7.999, -0.38, 11.019], [-10.032, 4.577, 11.02], [-1.947, 2.089, 11.019], [-3.974, 7.048, 11.018], [-5.052, 0.82, 11.063], [-7.081, 5.774, 11.062], [-11.107, -1.651, 11.062], [-13.134, 3.304, 11.062], [-7.147, -2.708, 11.178], [-9.175, 2.25, 11.177], [-11.648, -3.347, 11.683], [-13.666, 1.607, 11.685], [-6.623, 1.655, 11.685], [-8.658, 6.603, 11.683], [-5.545, -0.747, 12.005], [-7.566, 4.206, 11.998], [-12.552, -0.873, 11.997], [-14.585, 4.074, 12.003], [-10.027, -1.43, 12.656], [-12.058, 3.536, 12.653], [-3.06, -1.226, 12.595], [-5.088, 3.734, 12.603], [-13.148, 6.162, 12.595], [-11.117, 1.203, 12.603], [-16.131, 4.939, 12.788], [-14.1, -0.017, 12.775], [-6.041, -2.45, 12.788], [-8.068, 2.509, 12.775], [-4.12, 1.41, 12.651], [-6.155, 6.374, 12.656], [-8.588, 0.798, 13.374], [-10.632, 5.749, 13.388], [-1.557, 0.826, 13.39], [-3.572, 5.789, 13.374], [-2.421, 3.349, 13.696], [-4.461, 8.297, 13.702], [-7.474, -1.619, 13.701], [-9.489, 3.34, 13.697], [-6.708, 2.768, 14.042], [-8.717, 7.711, 14.038], [-11.989, -2.09, 14.247], [-14.007, 2.846, 14.241], [-5.998, 0.534, 14.242], [-8.018, 5.467, 14.245], [-8.982, -0.798, 13.988], [-11.005, 4.144, 13.992], [-2.946, 1.716, 13.991], [-4.967, 6.657, 13.989], [-10.913, -4.184, 14.037], [-12.949, 0.754, 14.042], [-3.962, 1.151, 15.262], [-5.919, 5.928, 15.228], [-10.175, -0.939, 15.225], [-12.126, 3.842, 15.265], [-26.277, 4.796, 17.455], [-30.04, 4.965, 17.406], [-20.116, 7.042, 17.465], [-24.047, 7.577, 17.403], [-27.606, 8.078, 17.453], [-31.52, 8.225, 17.56], [-21.479, 10.312, 17.443], [-25.518, 10.85, 17.552], [-24.878, 1.497, 17.54], [-28.798, 1.613, 17.553], [-18.736, 3.759, 17.547], [-22.817, 4.222, 17.554], [-24.543, 3.503, 20.222], [-28.279, 3.783, 20.108], [-18.416, 5.832, 20.228], [-22.283, 6.388, 20.096], [-25.748, 6.865, 20.298], [-29.617, 7.059, 20.093], [-19.64, 9.208, 20.298], [-23.627, 9.665, 20.1], [-27.257, 10.118, 20.214], [-26.875, 0.489, 20.055], [-21.15, 12.432, 20.214], [-20.874, 3.089, 20.056], [-22.651, 2.268, 23.064], [-26.353, 2.681, 23.064], [-16.6, 4.745, 23.064], [-20.302, 5.158, 23.064], [-24.003, 5.571, 23.064], [-27.705, 5.984, 23.064], [-17.952, 8.048, 23.064], [-21.654, 8.461, 23.064], [-25.355, 8.874, 23.064], [-29.057, 9.286, 23.064], [-19.304, 11.351, 23.064], [-23.006, 11.764, 23.064], [-26.02, 4.745, 25.924], [-29.722, 5.158, 25.924], [-19.969, 7.222, 25.924], [-23.671, 7.635, 25.924], [-27.372, 8.048, 25.924], [-31.074, 8.461, 25.924], [-21.321, 10.525, 25.924], [-25.023, 10.938, 25.924], [-24.668, 1.442, 25.924], [-28.37, 1.855, 25.924], [-18.617, 3.919, 25.924], [-22.319, 4.332, 25.924]]}, "structure_relaxed_by_DFT": {"cell_angstrom": [[-4.056, 9.908, 0.0], [-12.102, -4.954, 0.0], [0.0, 0.0, 31.424]], "elements": ["O", "O", "O", "O", "O", "O", "La", "La", "La", "La", "Al", "Al", "Al", "Al", "O", "O", "O", "O", "O", "O", "O", "O", "O", "O", "O", "O", "La", "La", "La", "La", "Al", "Al", "Al", "Al", "O", "O", "O", "O", "O", "O", "O", "O", "O", "O", "O", "O", "La", "La", "La", "La", "Al", "Al", "Al", "Al", "O", "O", "O", "O", "O", "O", "O", "O", "O", "O", "O", "O", "La", "La", "La", "La", "Al", "Al", "Al", "Al", "O", "O", "O", "O", "O", "O", "O", "O", "O", "O", "O", "O", "La", "La", "La", "La", "Al", "Al", "Al", "Al", "O", "O", "O", "O", "O", "O", "O", "O", "O", "O", "O", "O", "La", "La", "La", "La", "Al", "Al", "Al", "Al", "O", "O", "O", "O", "O", "O", "Pb", "Pb", "Pb", "Pb", "Pb", "Pb", "Pb", "Pb", "Pb", "Pb", "Pb", "Pb", "Pb", "Pb", "Pb", "Pb", "Pb", "Pb", "Pb", "Pb", "Pb", "Pb", "Pb", "Pb", "Pb", "Pb", "Pb", "Pb", "Pb", "Pb", "Pb", "Pb", "Pb", "Pb", "Pb", "Pb", "Pb", "Pb", "Pb", "Pb", "Pb", "Pb", "Pb", "Pb", "Pb", "Pb", "Pb", "Pb"], "positions_angstrom": [[-9.143, -3.412, 5.501], [-11.171, 1.542, 5.501], [-4.887, 3.45, 5.5], [-6.915, 8.405, 5.5], [-2.165, 1.704, 6.619], [-4.193, 6.659, 6.619], [-11.232, 6.929, 6.414], [-9.204, 1.975, 6.414], [-1.154, -0.43, 6.414], [-3.182, 4.524, 6.414], [-4.099, -1.662, 6.667], [-6.127, 3.293, 6.667], [-14.195, 5.744, 6.666], [-12.167, 0.79, 6.666], [-8.427, -0.256, 6.62], [-10.455, 4.698, 6.62], [-12.676, -0.862, 6.94], [-14.704, 4.093, 6.94], [-5.618, -0.837, 6.94], [-7.646, 4.117, 6.94], [-6.52, 1.701, 7.312], [-8.548, 6.655, 7.312], [-11.534, -3.302, 7.31], [-13.562, 1.652, 7.31], [-11.018, 1.032, 8.05], [-13.046, 5.987, 8.05], [-4.028, 1.285, 8.011], [-6.056, 6.24, 8.011], [-10.05, -1.262, 8.011], [-12.078, 3.692, 8.011], [-1.026, 2.49, 7.869], [-3.054, 7.444, 7.869], [-7.066, -0.016, 7.87], [-9.094, 4.938, 7.87], [-3.108, -1.03, 8.05], [-5.136, 3.924, 8.05], [-7.554, -1.738, 8.636], [-9.582, 3.216, 8.636], [-2.582, 3.373, 8.636], [-4.61, 8.328, 8.636], [-1.46, 0.888, 8.992], [-3.488, 5.842, 8.992], [-8.498, 0.82, 8.993], [-10.526, 5.774, 8.993], [-5.961, 0.223, 9.473], [-7.989, 5.178, 9.473], [-11.146, -4.558, 9.594], [-13.174, 0.396, 9.594], [-9.148, 7.82, 9.595], [-7.12, 2.866, 9.595], [-12.11, 6.608, 9.596], [-10.082, 1.654, 9.596], [-2.006, -0.817, 9.596], [-4.034, 4.137, 9.596], [-12.173, -1.861, 9.473], [-14.201, 3.093, 9.473], [-4.518, 2.408, 10.194], [-6.546, 7.362, 10.194], [-9.612, -2.408, 10.194], [-11.64, 2.546, 10.194], [-10.586, 0.069, 10.498], [-12.618, 5.02, 10.49], [-3.48, -0.041, 10.49], [-5.504, 4.914, 10.498], [-2.96, 4.341, 11.165], [-4.994, 9.299, 11.17], [-8.011, -0.388, 11.046], [-10.045, 4.566, 11.051], [-1.964, 2.086, 11.05], [-3.988, 7.045, 11.047], [-5.058, 0.826, 11.072], [-7.085, 5.779, 11.068], [-11.106, -1.657, 11.068], [-13.135, 3.295, 11.072], [-7.148, -2.7, 11.171], [-9.174, 2.261, 11.165], [-11.654, -3.364, 11.655], [-13.671, 1.587, 11.649], [-6.638, 1.668, 11.65], [-8.673, 6.611, 11.656], [-5.562, -0.74, 12.009], [-7.58, 4.216, 12.007], [-12.555, -0.89, 12.008], [-14.592, 4.058, 12.009], [-10.012, -1.453, 12.634], [-12.052, 3.52, 12.644], [-3.06, -1.217, 12.631], [-5.088, 3.744, 12.652], [-13.142, 6.153, 12.63], [-11.11, 1.194, 12.652], [-16.133, 4.942, 12.776], [-14.103, -0.006, 12.759], [-6.042, -2.451, 12.777], [-8.064, 2.501, 12.759], [-4.129, 1.426, 12.643], [-6.162, 6.401, 12.635], [-8.597, 0.783, 13.328], [-10.641, 5.735, 13.358], [-1.57, 0.835, 13.356], [-3.585, 5.798, 13.329], [-2.459, 3.352, 13.673], [-4.5, 8.302, 13.687], [-7.494, -1.643, 13.688], [-9.51, 3.317, 13.673], [-6.713, 2.737, 14.027], [-8.726, 7.695, 14.024], [-12.009, -2.085, 14.27], [-14.02, 2.862, 14.294], [-5.994, 0.514, 14.292], [-8.028, 5.451, 14.27], [-8.99, -0.802, 13.972], [-11.016, 4.136, 13.992], [-2.958, 1.712, 13.99], [-4.977, 6.653, 13.974], [-10.933, -4.174, 14.024], [-12.974, 0.773, 14.027], [-3.959, 1.087, 15.238], [-5.913, 5.82, 15.152], [-10.242, -0.864, 15.149], [-12.166, 3.876, 15.24], [-26.199, 4.843, 17.439], [-30.053, 5.022, 17.482], [-20.103, 7.232, 17.46], [-24.015, 7.508, 17.483], [-27.46, 7.956, 17.454], [-31.554, 8.22, 17.616], [-21.38, 10.336, 17.433], [-25.502, 10.772, 17.62], [-24.732, 1.494, 17.466], [-28.831, 1.652, 17.617], [-18.641, 3.868, 17.462], [-22.818, 4.187, 17.615], [-24.595, 3.458, 20.199], [-28.221, 3.866, 20.13], [-18.544, 5.897, 20.166], [-22.176, 6.343, 20.112], [-25.828, 6.771, 20.31], [-29.559, 7.142, 20.106], [-19.761, 9.227, 20.308], [-23.504, 9.617, 20.127], [-27.296, 10.0, 20.157], [-26.704, 0.627, 20.045], [-21.229, 12.448, 20.19], [-20.64, 3.085, 20.05], [-22.7, 2.254, 22.932], [-26.402, 2.667, 22.932], [-16.649, 4.731, 22.932], [-20.351, 5.144, 22.932], [-24.052, 5.557, 22.932], [-27.754, 5.969, 22.932], [-18.001, 8.034, 22.932], [-21.703, 8.446, 22.932], [-25.404, 8.859, 22.932], [-29.106, 9.272, 22.932], [-19.353, 11.336, 22.932], [-23.055, 11.749, 22.932], [-26.069, 4.731, 25.793], [-29.771, 5.144, 25.793], [-20.018, 7.208, 25.793], [-23.72, 7.621, 25.793], [-27.421, 8.034, 25.793], [-31.123, 8.447, 25.793], [-21.37, 10.511, 25.793], [-25.072, 10.924, 25.793], [-24.717, 1.428, 25.793], [-28.419, 1.841, 25.793], [-18.666, 3.905, 25.793], [-22.368, 4.318, 25.793]]}, "run_times": ["search of a film's placings with PET-MAD (168 atoms): 183 s on 16 vCPUs (AMD EPYC).", "r²SCAN+rVV10 relaxation of a slab, 5 runs (48 to 168 atoms): 37 to 410 s each on 16 vCPUs (AMD EPYC, Intel Xeon).", "r²SCAN+rVV10 levels of a slab (168 atoms): 109 s on 16 vCPUs (AMD EPYC)."]}